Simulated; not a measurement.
{"formula": "CaCoNi", "space_group": "Imma", "property": "magnetocrystalline anisotropy and orbital moments", "method": {"name": "r²SCAN with spin–orbit coupling, in the projected form, by second variation, summed by tetrahedra, without the spins' canting", "program": "dft", "known_error": "On 20 ferromagnetic metals in our tests, given their measured structures and orders, it had the measured easy direction for 16 and the anisotropy constant within a factor of two for 10, but another order can reverse its sign. r²SCAN has no unique form for spins that can tilt. On 60 random magnets with small cells, in the DFT code but with smearing, older PAW data and coarser k-meshes, the spin–orbit part in its multicollinear form, which we trust less, differed from the projected form's by a median of 21%, and had the other sign for 6."}, "notes": ["The anisotropy field is 2K/M, the magnetic hardness is √(K/μ₀M²), and the bound on the energy product is for a coercivity as large as that field.", "The anisotropy is for 0 K, and includes the dipolar energy. We haven't tested the orbital moments against measurements.", "The remaining notes are on the crystal's structure and ground state.", "r²SCAN puts the magnetic metals Cr, Fe and Co too low in energy beside many of their compounds, so one that has been made can seem unstable, most of all where that element is among its competing phases.", "r²SCAN can give a metal moments that are too large, or that the real one lacks, and can choose the wrong order."], "values": {"anisotropy_constant_MJ_per_m3": 0.4, "anisotropy_energy_meV_per_magnetic_atom": 0.12, "easy_axis": "c", "hard_axis": "a", "direction_is_clear_of_the_k_point_error": true, "anisotropy_field_T": 2.3, "magnetic_hardness_parameter": 1.62, "bound_on_the_energy_product_kJ_per_m3": 38, "spin_magnetisation_T": 0.44, "orbital_moments_μB": {"spins along c": {"Ni": 0.026, "Co": 0.084}, "spins along b": {"Ni": 0.041, "Co": 0.092}}}, "structure": {"cell": {"a": 5.259, "b": 4.877, "c": 7.283}, "sites": [["Ca", "4e", 0, 0.25, 0.6276], ["Ni", "4c", 0.25, 0.25, 0.25], ["Co", "4a", 0, 0, 0]], "relaxed_in": "r²SCAN", "starting_structure": "a guess, made by putting other elements into a structure that a learned potential had relaxed, and scaling its cell"}, "ground_state": {"method": "r²SCAN", "program": "dft", "energy_above_hull_meV_per_atom": 106, "magnetic_order": "ferromagnetic"}, "notes_on_the_results": {"notes": ["Spin–orbit coupling is added to the collinear state by second variation. In r²SCAN the spin moments within atomic spheres are Ca −0.11, Ni 0.42, Co 1.79 μB. The magnetic atoms are taken to be those of Co.", "The easiest direction is c. Spins along b cost 0.116 meV per magnetic atom more, and along a, the hardest, 0.167. The barrier between the first two is K = 0.396 MJ/m³, to within about 0.011 from the k-points and how they are summed.", "In meV per magnetic atom, the energy along b less that along c is made of +0.144 from spin–orbit coupling in second variation with smearing, −0.006 from removing the smearing and −0.023 from the dipolar fields between the atoms (without a sample's shape). Half the change in each element's spin–orbit energy is Ca −0.002, Ni +0.031, Co +0.114. That splits what two elements cause together equally between them, and would add up to the first part if second order were exact.", "Orbital moments are means over a site's atoms, projected on orthogonalised (Löwdin) atomic orbitals, in second variation, and positive where parallel to the atom's spin.", "The dipolar part is summed over the spin density of the run without spin–orbit coupling. It leaves out each atom's field on itself, taking an atom to be all the points that lie nearest to it. With touching spheres as the atoms, it would be −0.022 meV per magnetic atom, in place of −0.023.", "In its projected form, r²SCAN sees the spin density only along the direction that is being tested, so a tilt of the spins away from that direction has no exchange field. Symmetry lets the spins cant when they lie along some of these directions. The projected form leaves out the energy of that canting, which can exceed the whole anisotropy, and reverse its sign.", "The finest k-mesh has 3,456 points. The directions' energies are summed on it by tetrahedra, which have no smearing but converge more slowly with the k-mesh. The density, the spin and orbital moments and the elements' shares have a Gaussian smearing of 0.1 eV. The PAW data and the cutoff, of 561 eV, are the defaults of the DFT code."]}, "run_times": {"this_property": ["r²SCAN single point (6 atoms, 432 k-points, spin-polarised): 41 s on 4 vCPUs (Intel Xeon).", "NumPy and SciPy, dipolar sum over the spin density: 4 s on 4 vCPUs (Intel Xeon).", "r²SCAN single point with force-theorem magnetic anisotropy, continued from the converged state (6 atoms, 432 k-points, 3,456-point k-mesh for the non-self-consistent bands, spin-polarised): 4.8 min on 4 vCPUs (Intel Xeon).", "Together these used 22 vCPU-minutes."]}}